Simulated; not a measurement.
{"formula": "TiCrGaC", "space_group": "P-6m2", "property": "optical response and colour of a metal", "method": {"name": "r²SCAN", "program": "dft", "known_error": "In our tests on 21 metals, its reflectance near 633 nm missed the measured one by 4 percentage points in the median, but by 19 to 28 in copper, TiN and AuAl₂, and in an earlier test by 38 in VN."}, "notes": ["The spectrum is that of independent particles, without local fields or spin–orbit coupling. The free electrons' damping isn't calculated, but taken as 0.1 eV. The transitions between bands are smeared by 0.1 eV, and their lifetimes, which would smooth peaks and dips, are left out.", "A reflectance is a flat surface's at normal incidence, and the colour is that of its mirror reflection in daylight. They and ε are means over polarisations. The film is free-standing and has that mean ε, and the sunlight is AM1.5G. The sphere is far smaller than the wavelength, and a value for a range is a mean over photon energy.", "These are the figures of the magnetic order that is given, and can change much with that order. The plasma energy and colour can be far off if the moments are false.", "The lowest plasmon is taken as the first energy at which ε₁ rises through zero with an ε₂ under 2, or under 5 if that zero is sharp. The strongest peak of energy loss can lie far higher. Over 8 eV ε₁ often grazes zero, so the plasmon can be many eV wide, and another zero could have counted. Its energy hasn't been tested against measurement.", "The remaining notes are on the crystal's structure and ground state.", "r²SCAN puts the magnetic metals Cr, Fe and Co too low in energy beside many of their compounds, so one that has been made can seem unstable, most of all where that element is among its competing phases.", "r²SCAN can give a metal moments that are too large, or that the real one lacks, and can choose the wrong order."], "caution": "The crystal's structure or ground state is in some doubt; see the notes after the results.", "values": {"unscreened_plasma_energy_of_free_electrons_eV": 3.07, "least_unscreened_plasma_energy_over_polarisations_eV": 1.65, "polarisation_of_plasmon_and_onset": "across c", "lowest_plasmon_eV": 13.88, "interband_onset_eV": null, "reflectance_percent": {"450 nm": 45, "550 nm": 52, "633 nm": 53, "650 nm": 52}, "permittivity_at_633_nm": {"ε1": 6.5, "ε2": 23}, "interband_ε2": {"0.5 eV": 21, "0.75 eV": 27, "1 eV": 35, "1.25 eV": 27, "1.5 eV": 22, "2 eV": 23, "3 eV": 16, "5 eV": 13}, "colour_CIELAB": {"L*": 77, "a*": -1, "b*": 6, "C*": 6}, "sunlight_absorbed_by_an_opaque_piece_percent": 47, "daylight_through_a_10_nm_film_percent": 22, "width_of_hyperbolic_range_eV": 0.12, "absorption_of_a_small_sphere_in_water_um2_per_um3": {"400 to 700 nm": 13, "700 to 1350 nm": 4.5}, "mean_interband_ε2_from_800_to_2500_nm": 27}, "structure": {"cell": {"a": 3.008, "c": 12.914}, "sites": [["Ti", "2g", 0, 0, 0.3303], ["Cr", "2h", "1/3", "2/3", 0.1617], ["Ga", "1a", 0, 0, 0], ["Ga", "1d", "1/3", "2/3", 0.5], ["C", "2i", "2/3", "1/3", 0.2378]], "relaxed_in": "r²SCAN", "starting_structure": "a calculated one from the Open Quantum Materials Database"}, "ground_state": {"method": "r²SCAN", "program": "dft", "energy_above_hull_meV_per_atom": 73, "magnetic_order": "ferromagnetic", "kind_of_order_is_decided_in_this_method": false}, "notes_on_the_results": {"notes": ["The free electrons' plasma energy is 3.07 eV (3.6 across c and 1.7 along c). The plasmon is given for light polarised across c, where the crystal conducts best. That polarisation's ε₁ first rises through zero at 0.60 eV, but with an ε₂ of 26 that is too damped to count as a plasmon. The lowest zero that is sharp, or has little loss, is the plasmon at 13.88 eV.", "Up to 8 eV, the mean ε₂ of the transitions between bands has local peaks of 35 at 1.0 eV and 18 at 4.6 eV. For light polarised across c, the ε₂ of the transitions between bands is already over 1 at 0.3 eV, the lowest energy that is looked at, so no onset is given. A clear window, in which it stays under 1 just above the plasmon, is looked for only where the plasmon lies under 5 eV.", "Between 0.5 and 5 eV, a small sphere of it in water absorbs with its most prominent peak at 3.68 eV, where its cross-section for each volume is 29 μm² per μm³ and ε is 2.7 + 8.8i for the polarisation that absorbs most. By 5 eV that cross-section has risen further, to 41. The sphere's plasmon needs ε₁ near −3.5 and a small ε₂.", "From 0.33 eV to 0.45 eV the crystal is hyperbolic: ε₁ is negative for one polarisation and positive for another, and in both larger in size than ε₂. The loss matters least at 0.40 eV, where ε is −51 + 39i across c and 32 + 25i along c. Its lower end is set by the positive ε₁, and just beyond it ε is 26 + 26i along c. Its upper end is set by the negative ε₁, and just beyond it ε is −29 + 31i across c.", "The remaining notes are on the crystal's structure and ground state.", "The magnetic order is undecided, since the lowest states are too close to rank with confidence."]}, "run_times": {"this_property": ["r²SCAN single point with independent-particle optics (8 atoms, 1,024 k-points, 99 bands, k·p interpolation between the k-points, spin-polarised): 2.5 min on 4 vCPUs (Intel Xeon)."]}}